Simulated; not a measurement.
{"formula": "CaZn5", "space_group": "P6/mmm", "property": "relaxed structure and formation energy", "method": {"name": "r²SCAN", "program": "dft", "known_error": "On alloys and other crystals with few anions or none in our tests, it missed measured formation enthalpies by 0.05 eV per atom and volumes by 1.5% on average. Its competing phases and elements may have used any of our builds. Put on one zero, their energies agreed within 0.13 meV per atom in nine of ten, but about one magnetic run in fifty ended in another state."}, "notes": ["A learned potential took the relaxation's first steps, and DFT finished it. No distortion of lower symmetry was looked for, except any that an order of spins or orbitals brings, so the crystal may be unstable against one.", "The hull is built from a list of measured and predicted phases of these elements, in the same method. Most of those were relaxed by a learned potential and then loosely by DFT, which in a few left the potential's cell as it was.", "The states at the Fermi level are averaged over about 0.1 eV.", "A label such as Zn1 counts that element's sites, in the structure's order.", "The formation energy is relative to fcc Ca and hcp Zn."], "caution": "Some of these results are doubtful; see the notes after them.", "structure": {"cell": {"a": 5.317, "c": 4.169}, "sites": [["Ca", "1a", 0, 0, 0], ["Zn", "2c", "1/3", "2/3", 0], ["Zn", "3g", 0.5, 0, 0.5]], "relaxed_in": "r²SCAN", "before_relaxation": {"source": "a calculated one from the Materials Project", "space_group": "P6/mmm", "cell": {"a": 5.307, "c": 4.194}, "sites": [["Ca", "1a", 0, 0, 0], ["Zn", "2c", "1/3", "2/3", 0], ["Zn", "3g", 0.5, 0, 0.5]]}}, "values": {"formation_energy_eV_per_atom": -0.266, "energy_above_hull_meV_per_atom": 0, "cohesive_energy_eV_per_atom": 1.84, "band_gap_eV": 0.0, "states_at_fermi_level_per_eV_per_atom": 0.31, "unenhanced_sommerfeld_coefficient_mJ_per_K2_per_mol_of_atoms": 0.72, "density_g_per_cm3": 5.97, "volume_Å3_per_atom": 17.01, "magnetic_order": "none", "dimensions_of_bonding": 3, "is_polar": false, "nearest_neighbours_Å": {"Zn–Zn": 2.59, "Ca–Zn": 3.07}, "neighbours": {"Ca": "18 Zn (6 at 3.07 and 12 at 3.38 Å)", "Zn1": "9 Zn (6 at 2.59 and 3 at 3.07 Å) and 3 Ca at 3.07 Å", "Zn2": "8 Zn (4 at 2.59 and 4 at 2.66 Å) and 4 Ca at 3.38 Å [icosahedron]"}, "lowest_mixture_of_other_formulas": [{"formula": "Ca2Zn7", "space_group": "R-3m", "share_of_atoms": 0.628, "formation_energy_eV_per_atom": -0.275, "structure_is_from": "Alexandria"}, {"formula": "Ca4Zn51", "space_group": "R-3", "share_of_atoms": 0.372, "formation_energy_eV_per_atom": -0.196, "structure_is_from": "the Materials Project"}], "energy_above_that_mixture_meV_per_atom": -20}, "measured": ["The measured melting point is 968 K, by differential thermal analysis (Messing et al., TID-17136, 1962).", "Measured: formation enthalpy -138.1 kJ/mol, or -0.2386 eV/atom (ξ).", "Measured: formation enthalpy -138.1 kJ/mol (ξ)."], "notes_on_the_results": {"notes": ["Another structure of this formula, one built by analogy with a form of BaZn₅, in space group Cmcm, lies 21 meV per atom above the crystal.", "Not all of this formula's structures in our list were calculated, and another may lie nearer to the crystal in energy than the one that is 21 meV per atom higher.", "The relaxed crystal is itself among the listed phases, one from the Materials Project, and the Materials Project or the COD lists a sample in its space group.", "No lower state came from starting with parallel spins."]}, "run_times": {"relaxation_and_ground_state": ["r²SCAN single point, 5 runs (6 atoms): from 7 s (441 k-points, light settings) to 11 s (441 k-points, spin-polarised, light settings) on 4 vCPUs (AMD EPYC), summing to 44 s.", "r²SCAN relaxation (6 atoms, 441 k-points, 4 steps): 9 s on 4 vCPUs (AMD EPYC).", "r²SCAN single point with band energies (6 atoms, 640 k-points, bands at 192 k-points): 19 s on 4 vCPUs (AMD EPYC).", "Together these used 4.8 vCPU-minutes."]}}